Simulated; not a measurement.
{"formula": "Rb8HBr3Cl4", "space_group": "R-3m", "property": "band gap", "method": {"name": "HSE06, without phonons or spin–orbit coupling, but for the values that name the coupling", "program": "dft"}, "notes": ["Whether the gap is direct is left open, since the calculated cell is nearly 4 copies of a smaller one, whose bands it folds together."], "values": {"band_gap_eV": 4.25, "gap_type": null, "least_direct_gap_eV": null, "band_gap_with_spin_orbit_eV": 4.25}, "structure": {"cell": {"a": 9.377, "c": 22.948}, "sites": [["Rb", "6c", 0, 0, 0.2458], ["Rb", "18h", 0.1608, 0.8392, 0.0844], ["H", "3a", 0, 0, 0], ["Br", "9e", 0.5, 0, 0], ["Cl", "3b", 0, 0, 0.5], ["Cl", "9d", 0.5, 0, 0.5]], "relaxed_in": "r²SCAN+rVV10", "starting_structure": "a calculated one from the Alexandria database"}, "ground_state": {"method": "r²SCAN+rVV10", "program": "dft", "energy_above_hull_meV_per_atom": 19, "band_gap_eV": 3.64, "magnetic_order": "none"}, "notes_on_the_results": {"notes": ["Spin–orbit coupling doesn't change the gap in r²SCAN on this structure, and so is taken not to change HSE06's."], "on_the_method": {"known_error": "In our tests on ten ionic halides to which it gave 4 to 6 eV, HSE06 was 1.1 to 2.6 eV narrower than the measured band gap."}}, "run_times": {"this_property": ["HSE06 single point (16 atoms, 2×2×2 k-mesh): 8 s on 16 vCPUs (Intel Xeon).", "r²SCAN single point, 2 runs (16 atoms): 10 s (16 k-points) and 12 s (4×4×4 k-mesh) on 4 vCPUs (Intel Xeon).", "r²SCAN single point with band energies (16 atoms, 16 k-points, bands at 30 k-points): 12 s on 16 vCPUs (Intel Xeon).", "r²SCAN single point with band energies (16 atoms, 16 k-points, bands at 20 k-points): 24 s on 4 vCPUs (Intel Xeon).", "r²SCAN+SOC single point with band energies (16 atoms, 16 k-points, with a search for the band edges over many further k-points): 13 s on 16 vCPUs (Intel Xeon).", "Together these used 12 vCPU-minutes.", "Of these, the runs added for a study of the band edges with spin–orbit coupling (methods run: r²SCAN, r²SCAN+SOC) used 9.7 vCPU-minutes.", "A calculation may also rest on runs that weren't added for it."]}}